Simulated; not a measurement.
{"formula": "BaAg3", "space_group": "Pnma", "property": "optical response and colour of a metal", "method": {"name": "r²SCAN", "program": "dft", "known_error": "In our tests on 21 metals, its reflectance near 633 nm missed the measured one by 4 percentage points in the median, but by 19 to 28 in copper, TiN and AuAl₂, and in an earlier test by 38 in VN."}, "notes": ["The spectrum is that of independent particles, without local fields or spin–orbit coupling. The free electrons' damping isn't calculated, but taken as 0.1 eV. The transitions between bands are smeared by 0.1 eV, and their lifetimes, which would smooth peaks and dips, are left out.", "A reflectance is a flat surface's at normal incidence, and the colour is that of its mirror reflection in daylight. They and ε are means over polarisations. The film is free-standing and has that mean ε, and the sunlight is AM1.5G. The sphere is far smaller than the wavelength, and a value for a range is a mean over photon energy.", "r²SCAN puts the filled d bands of Ag too high, so any transitions from them begin too low, in a true metal by some tenths of an eV.", "The lowest plasmon is taken as the first energy at which ε₁ rises through zero with an ε₂ under 2, or under 5 if that zero is sharp. The strongest peak of energy loss can lie far higher."], "values": {"unscreened_plasma_energy_of_free_electrons_eV": 3.54, "least_unscreened_plasma_energy_over_polarisations_eV": 3.22, "polarisation_of_plasmon_and_onset": "along b", "lowest_plasmon_eV": 7.73, "interband_onset_eV": null, "reflectance_percent": {"450 nm": 56, "550 nm": 59, "633 nm": 61, "650 nm": 60}, "permittivity_at_633_nm": {"ε1": -7.3, "ε2": 15}, "interband_ε2": {"0.5 eV": 61, "0.75 eV": 40, "1 eV": 29, "1.25 eV": 19, "1.5 eV": 15, "2 eV": 14, "3 eV": 5.0, "5 eV": 4.2}, "plasmonic_quality_−ε1/ε2_at_633_nm": 0.49, "colour_CIELAB": {"L*": 81, "a*": 0, "b*": 3, "C*": 3}, "sunlight_absorbed_by_an_opaque_piece_percent": 39, "daylight_through_a_10_nm_film_percent": 36, "width_of_hyperbolic_range_eV": 0.0, "absorption_of_a_small_sphere_in_water_um2_per_um3": {"400 to 700 nm": 32, "700 to 1350 nm": 7.1}, "mean_interband_ε2_from_800_to_2500_nm": 31}, "structure": {"cell": {"a": 8.398, "b": 7.701, "c": 6.297}, "sites": [["Ba", "4c", 0.029, 0.25, 0.1225], ["Ag", "4c", 0.3641, 0.25, 0.8513], ["Ag", "8d", 0.157, 0.0635, 0.5811]], "relaxed_in": "r²SCAN", "starting_structure": "a calculated one from the Alexandria database"}, "ground_state": {"method": "r²SCAN", "program": "dft", "energy_above_hull_meV_per_atom": 27, "magnetic_order": "none"}, "notes_on_the_results": {"notes": ["The free electrons' plasma energy is 3.54 eV (3.2 along a, 4.1 along b and 3.2 along c). The plasmon is given for light polarised along b, where the crystal conducts best. That polarisation's ε₁ first rises through zero at 4.16 eV, but with an ε₂ of 3.9 that is too damped to count as a plasmon. With such a loss a zero counts only if its width is under a fifth of its energy, and this one's width is more than that energy. The lowest zero that is sharp, or has little loss, is the plasmon at 7.73 eV. By axis, the lowest plasmons are: 7.79 eV (a zero at 4.15 eV is too damped) along a, 7.73 eV (a zero at 4.16 eV is too damped) along b and none under 8 eV (a zero at 1.44 eV is too damped) along c.", "For light polarised along b, the ε₂ of the transitions between bands is already over 1 at 0.3 eV, the lowest energy that is looked at, so no onset is given. A clear window, in which it stays under 1 just above the plasmon, is looked for only where the plasmon lies under 5 eV.", "At 633 nm, depending on the polarisation, it reflects 67% along a, 58% along b and 57% along c, a contrast of 10 points.", "Between 0.5 and 5 eV, a small sphere of it in water absorbs with its most prominent peak at 3.36 eV, where its cross-section for each volume is 81 μm² per μm³ and ε is −2.7 + 3.5i for the polarisation that absorbs most. The sphere's plasmon needs ε₁ near −3.5 and a small ε₂.", "From 4.26 eV to 5.85 eV, ε₁ is negative for one polarisation and positive for another, and that is the widest of several such stretches. But to count as hyperbolic it has to be larger in size than ε₂ in both, and no such range is 0.05 eV wide. Within that stretch it comes nearest at 5.55 eV, where ε is 0.19 + 3.6i along a, −0.59 + 4.3i along b and 0.65 + 5.0i along c."]}, "run_times": {"this_property": ["r²SCAN single point with independent-particle optics (16 atoms, 160 k-points, 80-point k-mesh for the optics, 268 bands, k·p interpolation between the k-points): 2.1 min on 16 vCPUs (Intel Xeon)."]}}